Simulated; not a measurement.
{"formula": "Ca2SnO4", "space_group": "Imma", "property": "point defect", "of": {"defect": "interstitial H"}, "method": {"name": "DD-RSH-CAM supercell at one k-point, with the atoms held where r²SCAN left them after a search in PBEsol, and corrected for its size", "program": "VASP 6.6.1, with our DFT code for the band gap and the permittivities, and pydefect 0.10.1 for the correction", "known_error": "Hydrogen's levels were 0.13 eV from measured ones on average in eight semiconductors, though in wide gaps it came out deep where a shallow state is also seen."}, "notes": ["Charges from +1 to −1 were calculated, in a supercell of 70 atoms whose images lie 9.5 Å apart. There, at one mean-value k-point, away from Γ, VASP relaxed twelve defect structures with PBEsol, and then, with r²SCAN, the best at each charge that the defect held. A relaxation stops, often at its first step in the second functional, once it is predicted to gain under 4 meV more in the first or 8 meV in the second, and that gain is counted. One that runs out of steps may have up to 50 meV left. The size correction (after Kumagai and Oba) uses a static permittivity of 8.2 to 10.6 by axis.", "VASP then ran DD-RSH-CAM on four of the defect's structures and on the perfect cell, with the atoms held. Those are the states that were stable in r²SCAN or might become so, and the hybrid hasn't tested any other charge. The valence-band top is the perfect cell's highest level, moved by r²SCAN's step from its k-point to the true top, and the gap of 5.5 eV is DD-RSH-CAM's by our DFT code. These values leave out spin–orbit coupling, which hardly changes the ground state's gap. DD-RSH-CAM's share of exact exchange falls from 100% at short range to 29% at long range, which is the inverse of the crystal's electronic permittivity, and is half way between at 0.3 Å.", "Only its likeliest places were calculated, so a lower one may have been missed. Only the nearest neighbours are listed, so longer bonds may be left out.", "In our tests on nine oxides of Zn, Cd or main-group metals, DD-RSH-CAM's gap was always wider than the measured one, by 0.7 eV on average. So this gap may be too wide, and levels may lie nearer one edge or both than is given.", "The remaining notes are on the crystal's structure and ground state.", "The gap in r²SCAN is typically 20 to 30% too narrow, by our tests."], "structure": {"cell": {"a": 6.474, "b": 6.645, "c": 9.523}, "sites": [["Ca", "4a", 0, 0, 0], ["Ca", "4e", 0, 0.25, 0.6114], ["Sn", "4c", 0.25, 0.25, 0.25], ["O", "8h", 0, 0.0373, 0.2486], ["O", "8i", 0.24, 0.25, 0.0364]], "relaxed_in": "r²SCAN", "starting_structure": "a guess, made by putting other elements into another crystal's structure, and relaxing or resizing it with learned potentials"}, "values": {"host_band_gap_eV": 5.48, "stable_charges": [1, -1], "transition_levels": [{"charges": "+1/-1", "above_valence_band_eV": 4.83, "below_conduction_band_eV": 0.65}]}, "ground_state": {"method": "r²SCAN", "program": "our DFT code", "energy_above_hull_meV_per_atom": 77, "magnetic_order": "none"}, "notes_on_the_results": {"notes": ["As the Fermi level rises through the gap, the defect's charge goes from +1 to −1. (+1/−1) lies 4.83 eV above the valence-band top and 0.65 eV below the conduction-band bottom. It takes more than one electron at once (negative U), and there the charge 0 lies 0.59 eV higher by a hydrogen-like estimate.", "Counting from the valence-band top, the study from r²SCAN's energies, in HSE06's gap of 3.7 eV, has (+1/−1) at 3.40 eV. That puts (+1/−1) 0.34 eV below HSE06's conduction-band bottom.", "At a charge of +1, it has 1 O at 0.98 Å. At a charge of −1, it has 4 Ca at 2.14 to 2.41 Å and 3 O at 2.31 to 2.48 Å.", "The remaining notes are on the crystal's structure and ground state.", "The crystal lies 77 meV per atom above another structure of this formula, a measured one (COD 1529022) in space group Pbam."]}, "run_times": {"this_property": ["Our DFT code, r²SCAN DFPT permittivity and Born charges with their ground state (14 atoms, 48 k-points, further k-points of its own for the field's response): 9 s on 16 vCPUs (AMD EPYC).", "Our DFT code, RPA@r²SCAN dielectric matrix at one q-point with its ground state (14 atoms, 4 k-points, 854 empty bands, 150 eV screening cutoff): 29 s on 16 vCPUs (Intel Xeon).", "Our DFT code, DD-RSH-CAM single point (14 atoms, 48 k-points): 54 s on 16 vCPUs (Intel Xeon).", "Our DFT code, DD-RSH-CAM's screened stand-in single point with band energies (14 atoms, 48 k-points, bands at 2 k-points): 83 s on 16 vCPUs (Intel Xeon).", "Our DFT code, r²SCAN single point (14 atoms, 48 k-points): 10 s on 4 vCPUs (AMD EPYC).", "Our DFT code, HSE06 single point with band energies (14 atoms, 48 k-points, bands at 2 k-points): 51 s on 16 vCPUs (AMD EPYC).", "Our DFT code, r²SCAN single point with band energies (14 atoms, 5×5×5 k-mesh, bands at 4 k-points): 15 s on 4 vCPUs (AMD EPYC).", "Our DFT code, r²SCAN DFPT Γ-point phonons, permittivity and Born charges with their ground state (14 atoms, 48 k-points, further k-points of its own for the field's response): 21 s on 16 vCPUs (AMD EPYC).", "pydefect, finite-size charge corrections, 17 runs: 2 to 3 s each on 4 vCPUs (AMD EPYC), summing to 37 s.", "Its runs, timed or not, include those on the perfect crystal, and the semilocal search for the defect's structures."]}}